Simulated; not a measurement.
{"formula": "KI", "space_group": "Fm-3m", "property": "band gap", "method": {"name": "HSE06, without phonons or spin–orbit coupling, but for the values that name the coupling", "program": "dft", "known_error": "In our tests on ten ionic halides to which it gave 4 to 6 eV, HSE06 was 1.1 to 2.6 eV narrower than the measured band gap."}, "notes": ["The change that spin–orbit coupling makes to the gap is from HSE06 made self-consistent with it."], "caution": "The crystal's structure or ground state is in some doubt; see the notes after the results.", "values": {"band_gap_eV": 5.03, "gap_type": "direct", "valence_top_at": "Γ", "conduction_bottom_at": "Γ", "least_direct_gap_eV": 5.03, "band_gap_with_spin_orbit_eV": 4.69, "least_direct_gap_with_spin_orbit_eV": 4.69}, "measured": ["The measured band gap is 6.2 eV, at 10 K, by optical absorption, taken here to be of the form with space group Fm-3m (quoted by Bhandari, Optics, 2020).", "The measured optical gap is 5.8 eV, at an unstated temperature, from the lowest absorption peak, taken here to be of the form with space group Fm-3m (quoted by Onishi and Fu, arXiv:2406.06783, 2024).", "A measured gap includes the effects of vibrations and of spin–orbit coupling, which usually narrow it, and an optical one is lower again by the exciton's binding. Where the gap is indirect, a value that isn't said to be direct or indirect may be the lowest direct gap.", "A measured optical gap includes the effect of vibrations, which usually narrow it, by as much as 1 eV in the widest gaps. The exciton's binding lowers it too, and only some calculations include that. It can lie above a calculated one where the gap is indirect or forbidden, or where it is read from a Tauc plot, which depends on the kind of transition that is assumed.", "Measured: band gap 6.3 eV (direct).", "Measured: band gap 6.0 eV (rocksalt).", "Measured: band gap 6.3 eV.", "Measured: band gap 6.34 eV."], "structure": {"cell": {"a": 7.005}, "sites": [["K", "4a", 0, 0, 0], ["I", "4b", 0.5, 0.5, 0.5]], "relaxed_in": "r²SCAN+rVV10", "starting_structure": "a measured one from the Crystallography Open Database"}, "ground_state": {"method": "r²SCAN+rVV10", "program": "dft", "energy_above_hull_meV_per_atom": 0, "band_gap_eV": 4.58, "band_gap_with_spin_orbit_eV": 4.26, "magnetic_order": "none"}, "notes_on_the_results": {"notes": ["The remaining notes are on the crystal's structure and ground state.", "Only estimates put some other structures of this formula higher, so one may still be lower. They rest partly on a stored DFT result in the DFT code's r²SCAN, shifted by a fit to the scale of the DFT code's r²SCAN+rVV10, and partly on structures that a learned potential relaxed, and DFT didn't."]}, "run_times": {"this_property": ["HSE06 single point (2 atoms, 4×4×4 k-mesh): 5 s on 16 vCPUs (AMD EPYC).", "HSE06+SOC single point (2 atoms, 4×4×4 k-mesh): 9 s on 16 vCPUs (AMD EPYC).", "Together these used 3.7 vCPU-minutes."]}}